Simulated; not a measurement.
{"material": "amorphous SiO₂/largely crystalline HfO₂ with an oxide layer of 75% Na and 25% Ta", "family": "dipole layers between amorphous silica and largely crystalline hafnia", "design": {"dopant": "Na", "codopant": "Ta", "share": 25}, "added_cations_1e14_per_cm2": {"Na": 5.44, "Ta": 1.81}, "method": "Learned potentials made this structure. NEP89 quenched the two films, and PET-MAD relaxed them, and then, with every mass set to 25 u, melted the middle of the stack at 5000 K, held it at 3200 K for 4.5 ps, cooled it to 1400 K in 9 ps and then to 100 K, and relaxed it. r²SCAN at 500 eV (PAW, Γ point, dipole correction) then relaxed it for up to 12 steps, towards 0.12 eV/Å. Atoms tagged 0 stayed where the potentials put them, and those tagged 2 moved as one body. The undoped stacks' and crystalline oxides' values were calculated beforehand in the DFT code, with the same PAW files. A threshold shift is the vacuum step of a blank, which is the same stack with a layer of HfO₂, less this stack's.", "check_against_measurements": "This method missed its check: for six elements, differences between mean shifts were 0.32 V off, where 0.25 was allowed and predicting no change gives 0.44. That supports a large change's direction, and not its size. The other quantities are unchecked. No measured shift was compared for Na.", "limits": "There is no silicon channel, gate metal or fixed charge, and the layer was put at the interface by hand. The potentials have no explicit long-range electrostatics. PET-MAD's energies favour large dipoles more than r²SCAN's do, so it probably exaggerates differences between layers. The slab's free faces can set its gap. The melt's height is fixed by an assumed volume for each oxide, which the added thickness mostly repeats.", "note": "This is one small glass. Its step scatters from glass to glass by 0.6 to 1.2 V, depending on the layer, so only the mean of many is a prediction. A state's shares are as the DFT code divides it among the atoms, and another division would give other shares.", "zero_of_the_shifts": "The blank only adds HfO₂ to HfO₂, which should shift nothing, yet its vacuum step lies 0.26 ± 0.05 V from that of the stack with no layer, for an unknown cause. So the zero of these shifts is unsure by about that much, and those from the blank were mostly more negative than the measured ones.", "threshold_shift_of_all_cells_V": {"mean": -1.334, "standard_error": 0.088, "cells": 127, "mean_from_the_stack_with_no_layer": -1.066}, "r2SCAN": {"vacuum_step_hafnia_less_silica_eV": -0.489, "slab_gap_eV": 4.204, "highest_filled_state_shares": {"O": 0.94, "Si": 0.05, "Hf": 0.0, "Na": 0.01, "Ta": 0.0}, "lowest_empty_state_shares": {"O": 0.36, "Si": 0.03, "Hf": 0.12, "Na": 0.01, "Ta": 0.48}, "threshold_shift_V": -1.188, "largest_force_left_eV_per_angstrom": 0.103, "dopants": {"Na": {"effective_coordination_number": 3.59, "oxygen_bond_angstrom": 2.326, "share_of_its_oxygens_on_Si": 0.58, "share_of_its_oxygens_on_Hf": 0.47}, "Ta": {"effective_coordination_number": 4.75, "oxygen_bond_angstrom": 1.923, "share_of_its_oxygens_on_Si": 0.56, "share_of_its_oxygens_on_Hf": 0.33}}, "Si_O_Si_bridges": 41, "oxygens_on_one_Si": 14, "O_O_bonds": 0}, "structure_from_the_learned_potentials": {"cell_angstrom": [10.5, 10.5, 29.0], "elements": "O O O O Si O O Si Si Si O O Si O O O O Si Si O O O O O Si Si O Si O O O O O Si Si Si O Si Si Si Si O O O O O O Si O O O O O O O O O O Si Si Si O O Si O O Si O O O Si O O O Hf O O Hf O O O Hf O O Hf O Hf Hf O O O O Hf Hf Hf O O O Hf Hf O O O O O O O Hf Hf Hf Hf O O Hf Hf O O O O Hf O O Hf Hf O Hf O Hf O O O Hf O O O O O O Hf O O O O O Na Na O Ta O Ta Na O O Na O O Na Na O O", "tags": "0100101111100111011011101001101010000000011100100110101000010000011011102121121212222122211211122112222222111111122211111211211212121212222212111111111111111111", "positions_angstrom": [[6.782, 2.084, 7.726], [8.649, 8.083, 11.118], [2.41, 1.189, 8.524], [6.141, 0.869, 5.487], [10.13, 7.771, 11.808], [6.708, 7.78, 6.755], [4.458, 5.932, 10.42], [10.375, 0.258, 11.646], [10.257, 5.411, 10.044], [5.903, 6.636, 14.059], [0.566, 2.922, 13.425], [4.824, 8.987, 5.608], [7.979, 6.825, 7.173], [5.203, 2.658, 12.349], [4.63, 8.456, 11.375], [1.171, 0.987, 10.972], [10.348, 5.186, 8.408], [2.368, 0.513, 10.007], [8.058, 7.123, 9.988], [9.706, 1.882, 8.129], [1.814, 5.222, 13.122], [4.32, 6.467, 14.274], [0.331, 4.221, 11.039], [5.014, 4.557, 7.924], [4.002, 2.545, 11.257], [10.426, 5.354, 6.793], [1.465, 5.712, 6.341], [1.311, 3.873, 12.333], [2.231, 9.433, 9.519], [2.702, 5.34, 8.619], [0.362, 6.795, 10.652], [10.083, 3.88, 6.237], [0.438, 1.878, 17.803], [9.359, 0.531, 8.963], [7.016, 2.098, 6.114], [4.957, 0.007, 6.215], [5.346, 5.989, 5.665], [6.513, 0.741, 8.584], [1.21, 9.049, 8.247], [5.143, 7.518, 6.275], [9.977, 2.309, 6.583], [6.466, 7.236, 9.926], [0.354, 9.22, 11.687], [8.621, 5.577, 10.317], [9.336, 6.486, 6.298], [7.905, 10.429, 8.602], [3.676, 0.975, 10.843], [2.366, 6.455, 7.492], [0.948, 1.643, 6.248], [9.805, 2.041, 15.502], [6.198, 6.548, 12.44], [7.331, 5.355, 7.362], [6.65, 7.92, 14.753], [8.602, 1.874, 5.774], [1.86, 1.315, 15.503], [1.222, 7.476, 8.037], [6.362, 3.542, 5.714], [3.753, 7.246, 7.138], [2.174, 0.802, 6.928], [5.357, 7.102, 11.149], [5.979, 4.816, 6.643], [10.334, 9.829, 8.522], [5.356, 10.391, 7.812], [4.13, 4.898, 9.24], [1.809, 9.721, 6.9], [10.0, 7.187, 13.259], [0.849, 2.509, 15.038], [3.577, 0.885, 6.107], [9.262, 0.781, 10.55], [4.179, 3.43, 9.927], [6.917, 9.507, 15.177], [8.545, 7.534, 8.493], [7.528, 5.614, 21.687], [0.378, 6.151, 17.73], [2.276, 6.733, 21.983], [2.416, 7.136, 19.677], [1.552, 3.897, 15.548], [9.278, 1.482, 21.985], [7.447, 1.437, 17.848], [7.526, 8.14, 21.494], [2.066, 4.234, 19.227], [4.026, 4.15, 23.083], [4.018, 2.893, 21.5], [5.776, 8.106, 23.446], [2.276, 1.484, 21.985], [7.443, 6.992, 17.835], [5.778, 6.732, 21.978], [4.025, 9.399, 23.081], [2.279, 5.299, 23.513], [3.465, 9.868, 18.239], [0.621, 9.895, 17.255], [0.523, 8.14, 21.497], [7.535, 8.286, 19.399], [8.336, 1.387, 14.228], [3.955, 3.098, 19.299], [5.779, 5.298, 23.507], [0.524, 2.89, 21.502], [5.881, 9.474, 19.242], [2.115, 0.741, 17.43], [5.777, 1.482, 21.983], [9.277, 2.855, 23.455], [2.274, 8.107, 23.453], [5.776, 0.046, 23.51], [2.277, 0.048, 23.511], [4.026, 0.367, 21.691], [7.526, 2.89, 21.499], [5.786, 6.942, 19.881], [9.073, 5.742, 18.292], [7.515, 2.911, 19.313], [0.513, 2.928, 19.481], [4.109, 8.309, 19.326], [7.46, 4.416, 17.831], [7.759, 3.007, 13.139], [0.526, 9.395, 23.082], [7.527, 9.394, 23.08], [9.277, 0.045, 23.511], [4.08, 4.576, 17.812], [2.274, 1.7, 19.769], [6.547, 2.222, 15.246], [5.542, 0.516, 17.966], [9.105, 6.946, 19.864], [7.527, 0.365, 21.693], [2.41, 5.899, 18.03], [5.791, 5.614, 18.28], [9.276, 8.103, 23.449], [9.358, 0.467, 17.477], [6.926, 10.416, 13.826], [7.528, 4.148, 23.08], [5.699, 1.701, 19.772], [9.275, 5.297, 23.509], [5.873, 9.932, 16.323], [0.527, 4.147, 23.086], [9.381, 4.158, 19.438], [5.775, 2.858, 23.451], [6.625, 5.214, 14.528], [0.527, 0.364, 21.692], [0.528, 5.612, 21.693], [2.275, 2.857, 23.457], [9.278, 6.731, 21.98], [4.018, 8.142, 21.497], [9.25, 1.686, 19.836], [4.025, 5.616, 21.692], [4.01, 1.837, 17.68], [8.847, 9.555, 18.724], [5.637, 10.364, 11.907], [0.003, 8.433, 15.146], [4.223, 3.851, 14.678], [2.848, 5.195, 14.727], [8.438, 10.045, 15.761], [5.982, 3.416, 14.031], [7.498, 2.607, 10.912], [9.734, 0.621, 13.05], [2.658, 3.122, 11.924], [4.451, 8.89, 9.244], [5.753, 4.178, 19.681], [6.158, 1.082, 10.069], [0.428, 8.436, 19.213], [8.7, 5.318, 13.247], [4.269, 7.048, 17.828], [2.346, 6.366, 16.039]]}, "structure_after_r2SCAN": {"cell_angstrom": [10.5, 10.5, 29.0], "elements": "O O O O Si O O Si Si Si O O Si O O O O Si Si O O O O O Si Si O Si O O O O O Si Si Si O Si Si Si Si O O O O O O Si O O O O O O O O O O Si Si Si O O Si O O Si O O O Si O O O Hf O O Hf O O O Hf O O Hf O Hf Hf O O O O Hf Hf Hf O O O Hf Hf O O O O O O O Hf Hf Hf Hf O O Hf Hf O O O O Hf O O Hf Hf O Hf O Hf O O O Hf O O O O O O Hf O O O O O Na Na O Ta O Ta Na O O Na O O Na Na O O", "tags": "0100101111100111011011101001101010000000011100100110101000010000011011102121121212222122211211122112222222111111122211111211211212121212222212111111111111111111", "positions_angstrom": [[6.782, 2.084, 7.726], [8.559, 8.074, 11.146], [2.41, 1.189, 8.524], [6.141, 0.869, 5.487], [10.036, 7.749, 11.835], [6.708, 7.78, 6.755], [4.437, 5.904, 10.435], [10.326, 0.273, 11.683], [10.215, 5.473, 10.009], [5.88, 6.716, 14.064], [0.47, 3.164, 13.267], [4.824, 8.987, 5.608], [7.979, 6.825, 7.173], [5.142, 2.702, 12.281], [4.571, 8.459, 11.345], [1.154, 0.923, 10.985], [10.348, 5.186, 8.408], [2.341, 0.494, 10.002], [8.012, 7.127, 9.982], [9.706, 1.882, 8.129], [1.949, 5.324, 12.909], [4.299, 6.609, 14.41], [0.379, 4.288, 10.902], [5.014, 4.557, 7.924], [3.966, 2.532, 11.198], [10.426, 5.354, 6.793], [1.465, 5.712, 6.341], [1.338, 3.976, 12.186], [2.226, 9.418, 9.516], [2.702, 5.34, 8.619], [0.281, 6.871, 10.612], [10.083, 3.88, 6.237], [-0.135, 1.981, 17.532], [9.359, 0.531, 8.963], [7.016, 2.098, 6.114], [4.957, 0.007, 6.215], [5.346, 5.989, 5.665], [6.513, 0.741, 8.584], [1.21, 9.049, 8.247], [5.143, 7.518, 6.275], [9.977, 2.309, 6.583], [6.418, 7.233, 9.908], [0.231, 9.218, 11.811], [8.577, 5.582, 10.267], [9.336, 6.486, 6.298], [7.905, 10.429, 8.602], [3.66, 0.956, 10.813], [2.366, 6.455, 7.492], [0.948, 1.643, 6.248], [9.499, 2.622, 15.218], [6.072, 6.524, 12.444], [7.331, 5.355, 7.362], [6.628, 8.047, 14.637], [8.602, 1.874, 5.774], [1.405, 1.442, 15.375], [1.222, 7.476, 8.037], [6.362, 3.542, 5.714], [3.753, 7.246, 7.138], [2.174, 0.802, 6.928], [5.306, 7.108, 11.137], [5.979, 4.816, 6.643], [10.334, 9.829, 8.522], [5.356, 10.391, 7.812], [4.13, 4.898, 9.24], [1.809, 9.721, 6.9], [9.945, 7.032, 13.229], [0.604, 2.763, 14.886], [3.577, 0.885, 6.107], [9.252, 0.771, 10.546], [4.172, 3.411, 9.871], [6.704, 9.666, 15.011], [8.545, 7.534, 8.493], [6.922, 5.571, 21.358], [-0.218, 6.114, 17.279], [1.67, 6.69, 21.655], [1.814, 7.134, 19.315], [1.426, 4.085, 15.417], [8.672, 1.438, 21.656], [6.88, 1.438, 17.652], [6.92, 8.097, 21.166], [1.521, 4.273, 18.914], [3.42, 4.106, 22.755], [3.412, 2.85, 21.172], [5.171, 8.062, 23.118], [1.67, 1.441, 21.656], [6.858, 6.988, 17.496], [5.172, 6.688, 21.65], [3.42, 9.355, 22.753], [1.673, 5.256, 23.185], [2.986, 9.915, 17.958], [0.128, 9.946, 17.272], [-0.082, 8.096, 21.169], [6.938, 8.228, 19.104], [8.202, 1.519, 14.117], [3.388, 3.127, 18.97], [5.174, 5.254, 23.178], [-0.081, 2.847, 21.174], [5.328, 9.451, 18.944], [1.575, 0.809, 17.298], [5.172, 1.439, 21.655], [8.672, 2.811, 23.126], [1.668, 8.063, 23.124], [5.171, 0.003, 23.181], [1.672, 0.005, 23.182], [3.42, 0.324, 21.363], [6.92, 2.846, 21.171], [5.191, 6.912, 19.558], [8.472, 5.722, 17.91], [6.902, 2.938, 19.006], [-0.06, 3.041, 19.173], [3.539, 8.311, 19.022], [6.857, 4.403, 17.508], [7.639, 3.122, 13.009], [-0.079, 9.352, 22.753], [6.922, 9.351, 22.752], [8.672, 0.001, 23.183], [3.492, 4.626, 17.415], [1.689, 1.703, 19.408], [6.405, 2.316, 15.112], [4.98, 0.505, 17.685], [8.513, 6.862, 19.52], [6.922, 0.322, 21.364], [1.826, 5.928, 17.668], [5.2, 5.634, 17.92], [8.67, 8.06, 23.121], [8.84, 0.507, 17.565], [6.807, 10.523, 13.642], [6.923, 4.105, 22.751], [5.094, 1.706, 19.481], [8.67, 5.254, 23.18], [5.502, 10.011, 16.032], [-0.078, 4.103, 22.758], [8.766, 4.165, 19.113], [5.17, 2.814, 23.123], [6.594, 5.304, 14.552], [-0.078, 0.32, 21.363], [-0.077, 5.569, 21.364], [1.67, 2.814, 23.128], [8.673, 6.688, 21.651], [3.412, 8.099, 21.169], [8.7, 1.655, 19.493], [3.42, 5.573, 21.364], [3.501, 1.885, 17.387], [8.312, 9.505, 18.66], [5.529, 10.397, 11.851], [0.101, 7.973, 15.214], [4.119, 3.983, 14.526], [2.765, 5.356, 14.611], [8.112, 10.302, 15.715], [5.896, 3.544, 13.926], [7.306, 2.835, 10.788], [9.708, 0.774, 13.055], [2.592, 3.084, 11.813], [4.458, 8.938, 9.245], [5.142, 4.197, 19.332], [6.134, 1.102, 10.054], [-0.161, 8.394, 18.967], [8.96, 5.016, 13.608], [3.712, 7.091, 17.519], [1.924, 6.603, 15.713]]}, "run_times": ["melt and quench of 2 cells with the learned potential PET-MAD, 64 runs (160 atoms): 1,994 to 6,026 s each on 4 vCPUs (AMD EPYC, Intel Xeon).", "r²SCAN relaxation, 127 runs (160 atoms): 106 to 1,113 s each on 16 vCPUs (AMD EPYC, Intel Xeon).", "HSE06 single point, 4 runs (160 atoms): 590 to 739 s each on 16 vCPUs (AMD EPYC, Intel Xeon)."]}